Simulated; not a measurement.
{"formula": "AgAu6", "space_group": "R-3", "property": "plasma frequency and Fermi velocity", "method": {"name": "r²SCAN", "program": "The DFT code and BoltzTraP2 26.3.1", "known_error": "In our tests on 28 metals, its plasma frequencies missed the measured ones by 13% in the median and were mostly too high, most of all in the magnets Fe and FeSn, at 1.7 and 2.6 times the measured."}, "notes": ["BoltzTraP2 interpolated the bands from 882 irreducible k-points. The sums over the Fermi surface are at 300 K, without spin–orbit coupling. The plasma frequency is Drude's, unscreened. All electrons are taken to have one mean free path λ, which isn't calculated. Correlations that make electrons heavier are left out."], "structure": {"cell": {"a": 12.29, "c": 2.825}, "sites": [["Ag", "3a", 0, 0, 0], ["Au", "18f", 0.0501, 0.8112, 0.6466]], "relaxed_in": "r²SCAN", "starting_structure": "a calculated one from the Alexandria database"}, "values": {"plasma_frequency_eV": 8.28, "rms_fermi_velocity_1e5_m_per_s": 13.0, "resistivity_times_mean_free_path_1e-16_ohm_m2": 9.69, "lowest_plasma_frequency_eV": 7.97, "highest_plasma_frequency_eV": 8.85, "resistivity_times_mean_free_path_along_best_axis_1e-16_ohm_m2": 8.24, "resistivity_times_mean_free_path_along_worst_axis_1e-16_ohm_m2": 10.6}, "ground_state": {"method": "r²SCAN", "program": "dft", "energy_above_hull_meV_per_atom": 30, "magnetic_order": "none"}, "notes_on_the_results": {"notes": ["The plasma frequency is 7.97 eV in the ab plane and 8.85 along c, with a root mean square of 8.28. On their own k-mesh, these sums have 0.27 states per eV and atom at the Fermi level.", "The resistivity times λ is 10.6 × 10⁻¹⁶ Ω m² in the ab plane and 8.24 along c, with a harmonic mean of 9.69."]}, "run_times": {"this_property": ["r²SCAN single point with band energies (7 atoms, 448 k-points, bands at 122 k-points): 23 s on 4 vCPUs (AMD EPYC).", "r²SCAN single point with band energies, 4 runs (7 atoms, 448 k-points): from 10 s (bands at 320 k-points) to 16 s (bands at 882 k-points) on 16 vCPUs (AMD EPYC), summing to 52 s.", "BoltzTraP2, band interpolation and Boltzmann transport, 3 runs (7 atoms, 7 bands): from 9 s (122 irreducible k-points) to 15 s (882 irreducible k-points) on 4 vCPUs (AMD EPYC), summing to 35 s.", "Together these used 18 vCPU-minutes."]}}